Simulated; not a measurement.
{"formula": "Cs2SbF8", "space_group": "C2/m", "property": "band gap", "method": {"name": "HSE06, without phonons or spin–orbit coupling, but for the values that name the coupling", "program": "dft", "known_error": "We have no test on such magnets, and in our tests on 44 magnetic insulators of 3d metals HSE06 missed the measured gap by 0.7 eV on average."}, "notes": ["That is with the moments along c, and is only an estimate, since a magnet's band edges may be other states in the two methods.", "Coordinates of k are in the reciprocal axes of the conventional cell.", "The remaining notes are on the crystal's structure and ground state.", "r²SCAN can choose the wrong magnetic order, or give one to a crystal that really has none."], "caution": "The crystal's structure or ground state is in some doubt; see the notes after the results.", "values": {"band_gap_eV": 4.38, "gap_type": "direct", "valence_top_at": "zone-boundary point k = (1, 0, 0)", "conduction_bottom_at": "zone-boundary point k = (1, 0, 0)", "least_direct_gap_eV": 4.38, "band_gap_with_spin_orbit_eV": 4.38, "sizes_of_the_largest_moments_within_atomic_spheres_μB": {"F": 0.48}}, "structure": {"cell": {"a": 12.266, "b": 8.682, "c": 5.252, "beta": 112.59}, "sites": [["Cs", "4i", 0.3258, 0, 0.7088], ["Sb", "2a", 0, 0, 0], ["F", "4i", 0.0921, 0, 0.7833], ["F", "4i", 0.4388, 0, 0.3109], ["F", "8j", 0.1012, 0.1538, 0.2277]], "relaxed_in": "r²SCAN", "starting_structure": "a calculated one from the Alexandria database"}, "ground_state": {"method": "r²SCAN", "program": "dft", "energy_above_hull_meV_per_atom": 44, "band_gap_eV": 2.43, "band_gap_with_spin_orbit_eV": 2.43, "magnetic_order": "ferromagnetic", "kind_of_order_is_decided_in_this_method": false}, "notes_on_the_results": {"notes": ["Both edges belong to the minority spin.", "The valence bands are as high at Γ, to within 0.01 eV.", "Spin–orbit coupling doesn't change the gap in r²SCAN on this structure, and so is taken not to change HSE06's.", "The remaining notes are on the crystal's structure and ground state.", "The magnetic order is undecided, since the lowest states are too close to rank with confidence."]}, "run_times": {"this_property": ["HSE06 single point with band energies (11 atoms, 36 k-points, bands at 6 k-points, spin-polarised): 40 s on 16 vCPUs (Intel Xeon)."]}}